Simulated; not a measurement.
{"formula": "Sr4MnTi3O12", "space_group": "Im-3m", "property": "altermagnetism and spin splitting", "method": {"name": "r²SCAN+U (U = 1.7 eV on Mn and 1.4 eV on Ti)", "program": "dft", "known_error": "Its classing of a given order agreed with a second analysis for all 137 antiferromagnets in our tests, so it is as sure as the calculated order and structure."}, "notes": ["These values belong to the calculated collinear order, which may well not be the real one, and another order would have others.", "In the calculated order, spins are opposed in half of the Mn–Mn pairs at 6.72 Å and in 2/3 at 7.76 Å. The real crystal's pattern can be another.", "The remaining notes are on the crystal's structure and ground state.", "In our tests on oxides, the gap in r²SCAN with a U missed measured ones by 0.5 eV on average, and was about as often too wide as too narrow.", "r²SCAN+U can choose the wrong magnetic order, or give one to a crystal that really has none."], "structure": {"cell": {"a": 7.763}, "sites": [["Sr", "8c", 0.25, 0.25, 0.25], ["Mn", "2a", 0, 0, 0], ["Ti", "6b", 0, 0.5, 0.5], ["O", "12d", 0.25, 0, 0.5], ["O", "12e", 0.2462, 0, 0]], "relaxed_in": "r²SCAN+U (U = 1.7 eV on Mn and 1.4 eV on Ti)", "starting_structure": "a calculated one from the Alexandria database"}, "values": {"is_altermagnet": false, "largest_spin_moment_within_a_sphere_μB": 2.58}, "ground_state": {"method": "r²SCAN+U", "program": "dft", "energy_above_hull_meV_per_atom": 3, "magnetic_order": "antiferromagnetic"}, "notes_on_the_results": {"notes": ["It isn't an altermagnet, since a translation takes one spin's atoms to the other's, which makes the two spins' bands the same at every k-point. None of the orders that were searched is one."]}}